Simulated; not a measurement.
{"subject": "Segregation of F to the coherent interface of Ir(111) with Ru(0001)", "series": ["Guests at the coherent interface of Ir(111) with Ru(0001), in which the guest changes", "F at the interfaces of Ir (fcc), in which the other material or the faces that meet changes"], "method": "Plane-wave PAW r²SCAN, at a cutoff of 570 eV, with no spin–orbit coupling, zero-point energy or entropy. The periodic cell has 120 sites and one guest for every 0.77 nm² of the interface, 9.4 Å from its images. Its size is fixed, and its second interface, whose atoms are held, is 13.3 Å away across the Ir. The learned potential PET-MAD proposed forms at the interface from 35 starts. r²SCAN relaxed 7 of those forms, mostly the likeliest to be lowest. The perfect crystal, in a cell of 108 sites, was searched likewise. The starts had the guest both on sites and in holes, and an atom that it replaces goes to the perfect crystal. A guest beside a vacancy wasn't tried, and a large one may lie lower there. Nor was it tried on the sites of the Ru or inside that, where it may lie lower. Relaxations ran to 0.015 eV/Å, looser than the program's default, on 6 k-points with a Gaussian smearing of 0.25 eV. Each energy is a single point on 36 k-points, at a smearing of 0.15 eV, with a search for lower electronic states, extrapolated to no smearing. In those the program solves a few k-points and interpolates to the rest, which isn't its default, and the search's trials take a coarser mesh. The other cells' meshes are about as dense. The other methods are such single points on r²SCAN's lowest structures, scaled to their own volume of Ir: PBEsol (510 eV, lengths × 0.9959) and RPBE (510 eV, lengths × 1.011). Neighbours are an element's atoms up to 1.25 times as far as its nearest. A segregation energy is a form's energy less that of the guest's lowest form in the perfect crystal, so a negative one means that the interface binds it. Whether the guest would dissolve or precipitate isn't tested.", "known_errors": "In our tests on 6 cases at interfaces, twice the area moved the lowest segregation energy by 0.04 eV on average (8% of the mean size, and at most 0.11 eV), and the change in the work of separation by 0.07 eV on average (8% of the mean size, and at most 0.18 eV). Harder searches on other potentials found a form over 0.05 eV lower, in the bulk or at the interface, in none of 20 random cases, and on the faces in 4 of 20. None of those tests had a compound wire or SiO2. ", "lab_check": "Too few measurements could be compared to pass or fail our segregation energies at interfaces. Against the only one, a loosely measured enthalpy at Al's interface with Al₂O₃, r²SCAN bound the guest too weakly, by 57% of the measured size.", "clean_interface": {"method": "r²SCAN", "surface_cells_of_wire_and_partner": [1, 1], "angle_between_their_shortest_lattice_vectors_deg": 0.0, "wire_strain_percent": 0, "partner_principal_strains_percent": [0.5, 0.5], "wire_thickness_A": 13.3, "partner_thickness_A": 8.5, "wire_atoms_in_a_full_layer": 12, "wire_atoms_added_at_the_interface": 0, "wires_outer_layers": [{"atoms": 12, "spacing_from_the_partners_first_layer_A": 2.17}], "pairs_across_the_interface": {"Ir-Ru": {"shortest_A": 2.68, "within_3.44_A": {"pairs_per_nm2": 46.9, "mean_A": 2.68}}}, "work_of_separation_J_m2": 5.48, "work_of_parting_one_layer_within_the_wire_J_m2": 4.76, "found_by": "learned potentials' searches over translations and the number of the wire's atoms, with the lowest forms relaxed in r²SCAN. The orientation and termination were chosen, and the interface was kept sharp."}, "in_the_perfect_crystal": [{"form": "in place of Ir", "r²SCAN": {"site_without_the_guest": {"neighbours": "12 Ir at a mean 2.72 Å", "Voronoi_volume_A3": 14.2}, "guest_off_that_site_A": 0.55, "guest_to_neighbours_A": {"Ir": [2.35, 2.35, 2.35, 2.79, 2.79, 2.79, 2.79, 2.79, 2.79]}, "guest_Voronoi_volume_A3": 14.2, "largest_move_of_the_host_A": 0.06, "guest_Bader_charge_e": -0.66}}], "at_the_interface": [{"form": "in place of Ir, 0.2 Å from the plane", "such_places_per_nm2": 15.62, "r²SCAN": {"site_without_the_guest": {"neighbours": "3 Ru at a mean 2.68 Å and 9 Ir at a mean 2.73 Å", "Voronoi_volume_A3": 14.1}, "guest_off_that_site_A": 0.85, "guest_to_neighbours_A": {"Ru": [2.11, 2.11, 2.11], "Ir": [2.88, 2.88, 2.88, 2.88, 2.89, 2.89, 3.44, 3.44, 3.44]}, "guest_Voronoi_volume_A3": 13.8, "largest_move_of_the_host_A": 0.09, "guest_Bader_charge_e": -0.65, "segregation_energy_eV": -0.43}}, {"form": "in place of Ir, 3.3 Å from the plane", "such_places_per_nm2": 15.62, "r²SCAN": {"site_without_the_guest": {"neighbours": "12 Ir at a mean 2.72 Å", "Voronoi_volume_A3": 14.3}, "guest_off_that_site_A": 0.54, "guest_to_neighbours_A": {"Ir": [2.37, 2.37, 2.37, 2.78, 2.78, 2.78, 2.79, 2.79, 2.79]}, "guest_Voronoi_volume_A3": 14.3, "largest_move_of_the_host_A": 0.06, "guest_Bader_charge_e": -0.67, "segregation_energy_eV": -0.19}}, {"form": "interstitial, 0.5 Å from the plane, towards the Ru", "such_places_per_nm2": 15.62, "r²SCAN": {"nearest_site_of_the_clean_cell_A": 1.56, "guest_to_neighbours_A": {"Ir": [1.97], "Ru": [1.99, 1.99, 1.99]}, "guest_Voronoi_volume_A3": 10.8, "largest_move_of_the_host_A": 0.41, "guest_Bader_charge_e": -0.69, "segregation_energy_eV": 1.49}}], "lowest_form": {"segregation_energy_eV": {"r²SCAN": -0.43, "PBEsol": -0.3, "RPBE": -0.3}, "agreement": "The methods agree on the sign. In r²SCAN, PBEsol and RPBE the interface binds the guest. They span 0.13 eV, or 30% of the largest."}, "cohesion": {"method": "The cell is parted between its two materials by 13 Å of vacuum, with a dipole correction, and relaxed. The change in the work of separation is the guest's energy on the faces less that in its lowest form at the interface (Rice and Wang's measure), so a positive one strengthens it and a negative one embrittles it. This is ideal brittle parting, with no plasticity, and it matters only as far as the guest gathers there. r²SCAN relaxed 8 of the potential's forms on the faces. The two materials stay joined at the cell's second interface.", "lab_check": "This sort missed its lab check, of the sign of a guest's effect on adhesion. With the guest in the lowest form that counted on either face, r²SCAN (in some cases r²SCAN+rVV10) had the right sign in 12 of 13 cases where it lowers a measured adhesion, and in 6 of 11 where it raises one (3 of 11 before we found values on oxides' faces unsound, and stopped counting them). With the guest kept on the wire's face those were 9 of 13 and 9 of 11. Most of the measurements are loose, and a bare face can be far more reactive than a real one.", "doubts": ["Some of these results are doubtful; see the notes after them."], "with_the_guest_on_the_face_of_the_wire": {"form": "added, 2.0 Å beyond the outermost plane of the face of Ir", "r²SCAN": {"guest_to_neighbours_A": {"Ir": [1.94]}, "largest_move_of_the_host_A": 0.07, "guest_Bader_charge_e": -0.59, "change_in_work_function_eV": 0.47, "segregation_energy_eV": -4.34}, "change_in_work_of_separation_eV_per_guest": {"r²SCAN": -3.91, "PBEsol": -4.18, "RPBE": -4.03}, "at_this_coverage": {"r²SCAN": {"J_m2": -0.82, "percent_of_the_clean_work": -14.9}}, "agreement": "The methods agree on the sign. In r²SCAN, PBEsol and RPBE it lowers the work of this parting, which isn't the easiest. They span 0.27 eV, or 6% of the largest."}, "with_the_guest_on_the_face_of_the_other_material": {"form": "added, 1.6 Å beyond the outermost plane of the face of Ru", "r²SCAN": {"guest_to_neighbours_A": {"Ru": [2.25, 2.26, 2.26]}, "largest_move_of_the_host_A": 0.04, "guest_Bader_charge_e": -0.68, "change_in_work_function_eV": 0.19, "segregation_energy_eV": -5.02}, "change_in_work_of_separation_eV_per_guest": {"r²SCAN": -4.6, "PBEsol": -4.84, "RPBE": -4.57}, "at_this_coverage": {"r²SCAN": {"J_m2": -0.96, "percent_of_the_clean_work": -17.5}}, "agreement": "The methods agree on the sign. In r²SCAN, PBEsol and RPBE it lowers the work of separation of the interface. They span 0.27 eV, or 6% of the largest."}, "notes_on_the_results": {"doubts": ["The clean Ir parts more easily within itself, so this isn't where the joint would break, and its own atoms may also gain by staying on the other face."]}}, "structure": {"about": "The lowest form at the interface, relaxed in r²SCAN, in Å, from the guest outwards. The interface is normal to z.", "cell": [[8.156, 4.709, 0.0], [-8.156, 4.709, 0.0], [0.0, 0.0, 21.83]], "atoms": "F 0.00 0.00 0.00; Ru 1.43 -0.83 1.31; Ru 0.00 1.65 1.31; Ru -1.44 -0.83 1.31; Ir -1.37 -2.38 -0.88; Ir -2.74 0.00 -0.88; Ir 2.74 0.00 -0.88; Ir 1.37 2.38 -0.88; Ir 1.37 -2.38 -0.88; Ir -1.37 2.38 -0.88; Ru 2.71 1.56 1.30; Ru 0.00 -3.13 1.30; Ru -2.71 1.56 1.30; Ru 0.00 0.00 3.40; Ir 0.00 -1.55 -3.07; Ir -1.34 0.78 -3.07; Ir 1.34 0.78 -3.07; Ru 4.07 -0.79 1.32; Ru 1.35 3.92 1.32; Ru 2.71 -3.13 1.32; Ru -1.36 3.92 1.32; Ru -2.72 -3.13 1.32; Ru -4.07 -0.79 1.32; Ru 2.72 0.00 3.42; Ru 1.36 2.36 3.42; Ru 1.36 -2.36 3.42; Ru -1.36 2.36 3.42; Ru -1.36 -2.35 3.42; Ru -2.72 0.00 3.42; Ir 2.70 -1.56 -3.10; Ir 0.00 3.12 -3.10; Ir -2.70 -1.56 -3.10; Ir 4.08 -2.35 -0.86; Ir -4.08 -2.35 -0.86; Ir 4.08 0.79 -3.11; Ir 1.35 -3.92 -3.11; Ir 2.72 3.14 -3.11; Ir -1.35 -3.92 -3.11; Ir -2.72 3.14 -3.11; Ir -4.08 0.79 -3.11; Ir -5.44 0.00 -0.84; Ir 5.44 0.00 -0.84; Ir -1.36 -0.78 -5.31; Ir 1.36 -0.78 -5.31; Ir 0.00 1.57 -5.31; Ru 1.36 -0.78 5.54; Ru 0.00 1.57 5.54; Ru -1.36 -0.79 5.54; Ru 4.07 2.35 3.43; Ru 0.00 -4.70 3.43; Ru -4.07 2.35 3.43; Ir 0.00 -3.14 -5.31; Ir -2.72 1.57 -5.31; Ir 2.72 1.57 -5.31; Ru 2.72 1.57 5.54; Ru -2.72 1.57 5.54; Ru 0.00 -3.14 5.54; Ru 5.44 0.00 3.42; Ru -5.44 0.00 3.42; Ir 2.71 -3.14 -5.32; Ir 4.07 -0.78 -5.32; Ir -1.36 3.92 -5.32; Ir -2.71 -3.14 -5.32; Ir -4.07 -0.78 -5.32; Ir 1.36 3.92 -5.32; Ru 1.36 3.92 5.55; Ru 4.08 -0.79 5.55; Ru -4.08 -0.79 5.55; Ir 0.00 0.00 -7.53; Ru 0.00 0.00 7.66; Ru 5.44 1.57 5.55; Ru -5.44 1.57 5.55; Ir -1.36 -2.35 -7.54; Ir -2.72 0.00 -7.54; Ir 1.36 -2.35 -7.54; Ir -1.36 2.35 -7.54; Ir 2.72 0.00 -7.54; Ir 1.36 2.35 -7.54; Ru -2.72 0.00 7.66; Ru -1.36 -2.35 7.66; Ru 2.72 0.00 7.66; Ru -1.36 2.35 7.66; Ru 1.36 -2.35 7.66; Ru 1.36 2.35 7.66; Ir -8.16 0.00 -0.86; Ru 6.79 -0.78 5.55; Ir 0.00 -4.70 -7.52; Ir -4.07 2.35 -7.52; Ir 4.07 2.35 -7.52; Ru -4.08 -2.35 7.66; Ru -4.08 2.35 7.66; Ru 0.00 -4.71 7.66; Ir -5.44 0.00 -7.53; Ir 5.44 0.00 -7.53; Ru -5.44 0.00 7.66; Ru 5.44 0.00 7.66; Ir 1.36 0.79 -9.75; Ir -1.36 0.79 -9.75; Ir 0.00 -1.57 -9.75; Ir -1.36 -0.78 9.83; Ir 0.00 1.57 9.83; Ir 1.36 -0.78 9.83; Ir -2.72 -1.57 -9.75; Ir 2.72 -1.57 -9.75; Ir 0.00 3.14 -9.75; Ir -2.72 1.57 9.83; Ir 2.72 1.57 9.83; Ir 0.00 -3.14 9.83; Ir -1.36 -3.92 -9.75; Ir -4.08 0.79 -9.75; Ir 1.36 -3.92 -9.75; Ir 4.08 0.79 -9.75; Ir -4.08 -0.78 9.83; Ir 4.08 -0.78 9.83; Ir -2.72 -3.14 9.83; Ir -5.44 -1.57 -9.75; Ir 5.44 -1.57 -9.75; Ir -5.44 1.57 9.83; Ir -6.80 -0.78 9.83; Ir 6.80 -0.78 9.83"}, "run_times": ["relaxations with the learned potential PET-MAD, which propose the guest's sites, 4 runs (108 to 120 atoms): 100 to 287 s each on 16 vCPUs (AMD EPYC, Intel Xeon).", "r²SCAN relaxation, 14 runs (108 to 121 atoms): 135 to 2,151 s each on 8 vCPUs (AMD EPYC, AMD EPYC 9755, Intel Xeon).", "r²SCAN single point, with a search for lower electronic states, in the DFT code, 5 runs (108 to 121 atoms): 302 to 1,943 s each on 16 vCPUs (AMD EPYC, AMD EPYC 9755, Intel Xeon).", "r²SCAN single point, with a search for lower electronic states, in the DFT code, 5 runs (108 to 121 atoms): 50 to 119 s each on one H100.", "PBEsol stresses of the perfect crystal, for its lattice, in the DFT code (1 atoms): 5 s on 16 vCPUs (AMD EPYC).", "PBEsol single point, with a search for lower electronic states, in the DFT code, 4 runs (108 to 120 atoms): 22 to 38 s each on one H200.", "RPBE stresses of the perfect crystal, for its lattice, in the DFT code (1 atoms): 5 s on 16 vCPUs (AMD EPYC).", "RPBE single point, with a search for lower electronic states, in the DFT code, 3 runs (108 to 120 atoms): 25 to 43 s each on one H200.", "RPBE single point, with a search for lower electronic states, in the DFT code, 4 runs (108 to 121 atoms): 30 to 52 s each on one H100.", "PBEsol single point, with a search for lower electronic states, in the DFT code (120 atoms): 882 s on 16 vCPUs (Intel Xeon Platinum 8488C).", "RPBE single point, with a search for lower electronic states, in the DFT code (120 atoms): 860 s on 16 vCPUs (Intel Xeon).", "r²SCAN relaxation (120 atoms): 16 s on one H200.", "r²SCAN relaxation, 9 runs (120 to 121 atoms): 385 to 2,189 s each on 16 vCPUs (AMD EPYC, Intel Xeon, Intel Xeon 6975P-C, Intel Xeon Platinum 8259CL).", "r²SCAN single point, with a search for lower electronic states, in the DFT code (120 atoms): 90 s on one H200.", "r²SCAN single point, with a search for lower electronic states, in the DFT code, in which at least one calculation stopped for want of memory, 4 runs: 296 to 496 s each on 16 vCPUs (Intel Xeon).", "PBEsol single point, with a search for lower electronic states, in the DFT code, 3 runs (120 to 121 atoms): 43 to 58 s each on one H100."]}